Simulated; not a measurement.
{"formula": "Na2Mn3Br8", "space_group": "R-3m", "property": "refractive index and optical absorption", "method": {"name": "r²SCAN+U+rVV10 by independent particles, moved to HSE06's gap, without excitons, local fields, phonons or spin–orbit coupling", "program": "dft", "known_error": "We have no test on magnets, and in our tests on 54 other crystals with direct gaps over 1.2 eV, it missed the refractive index measured below the gap by 3% on average."}, "notes": ["In a magnet one shift for all transitions is crude, and those within an ion's own shell, which colour many such crystals, are missing.", "The onsets share the error of HSE06's gap. We have no test on such salts of divalent manganese, and in our tests on ten ionic halides without moments, to which it gave 4 to 6 eV, HSE06 was 1.1 to 2.6 eV narrower than the measured band gap.", "The remaining notes are on the crystal's structure and ground state.", "In our tests on five chlorides and bromides, the gap in r²SCAN with a U was up to 1.5 eV too narrow.", "r²SCAN+U+rVV10 can choose the wrong magnetic order, or give one to a crystal that really has none."], "values": {"refractive_index_at_long_wavelengths": 1.84, "electronic_permittivity": 3.38, "refractive_index_at_589_nm": 1.88, "refractive_index_at_589_nm_by_polarisation": {"across c": 1.88, "along c": 1.87}, "birefringence_at_long_wavelengths": 0.013, "birefringence_at_589_nm": 0.014, "abbe_number": 31, "onset_of_direct_absorption_at_1_per_μm_eV": 5.0, "onset_above_band_gap_eV": 0.59, "onset_of_direct_absorption_at_10_per_μm_eV": 5.59, "direct_absorption_at_589_nm_per_μm": 0, "efficiency_of_an_ideal_solar_cell_0.5_μm_thick_by_direct_absorption_percent": 0.0}, "structure": {"cell": {"a": 7.788, "c": 20.719}, "sites": [["Na", "6c", 0, 0, 0.3379], ["Mn", "9d", 0.5, 0, 0.5], ["Br", "6c", 0, 0, 0.0932], ["Br", "18h", 0.1616, 0.8384, 0.2402]], "relaxed_in": "r²SCAN+U+rVV10 (U = 1.7 eV on Mn)", "starting_structure": "a calculated one, made by putting other elements into a structure from the Materials Project or the Crystallography Open Database and relaxing it with the learned potential PET-OMat"}, "ground_state": {"method": "r²SCAN+U+rVV10", "program": "dft", "energy_above_hull_meV_per_atom": 21, "magnetic_order": "antiferromagnetic"}, "notes_on_the_results": {"notes": ["Every transition is moved up by 0.63 eV, which makes the least direct gap 4.42 eV, as in HSE06. That is also its band gap, to within 0.02 eV.", "The transition across r²SCAN+U+rVV10's least direct gap is forbidden or nearly so: its Kane energy 2|p|²/m is under 0.01 eV. The first transition at that point whose mean Kane energy is 1 eV or more lies 1.17 eV higher.", "Direct absorption that is under 1 per μm, but can still matter in a thick piece, begins at the least direct gap of 4.42 eV.", "Some polarisation reaches 1 per μm at 4.78 eV, and at 5.05 eV all of them do, a spread of 0.27 eV. By axis, it is first reached at 5.05 eV across c and 4.78 eV along c.", "Up to 11 eV, the mean ε₂, smoothed by 0.1 eV, has peaks of 4.5 at 7.4 eV, 4.4 at 8.8 eV and 4.9 at 9.9 eV."]}, "run_times": {"this_property": ["HSE06 single point with band energies (26 atoms, 16 k-points, bands at 5 k-points, spin-polarised): 66 s on 32 vCPUs (Intel Xeon).", "r²SCAN+U+rVV10 single point with independent-particle optics (26 atoms, 64 k-points, 278 bands, k·p interpolation between the k-points, spin-polarised): 1.8 min on 16 vCPUs (AMD EPYC).", "r²SCAN+U+rVV10 single point with independent-particle optics (26 atoms, 64 k-points, 1 k-point for the optics, 93 empty bands, spin-polarised): 66 s on 16 vCPUs (AMD EPYC).", "Together these used 81 vCPU-minutes."]}}